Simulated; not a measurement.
{"formula": "CaO", "space_group": "Pm-3m", "property": "spin–orbit splittings at the band edges", "method": {"name": "r²SCAN with spin–orbit coupling", "program": "dft", "known_error": "In our tests on 11 semiconductors with no atom heavier than tellurium, r²SCAN's split-off energies were typically 5% under the measured ones (in Carrier and Wei, arXiv:cond-mat/0403409), while its gaps are usually too narrow, and its spin splittings have had only one test against measurement (Sakano et al., arXiv:1205.3005)."}, "notes": ["The bands, and so the gap, were made self-consistent with spin–orbit coupling, with no atom moved.", "The crystal has an inversion, which with time reversal keeps every level twofold, so no band's spins are split.", "The remaining notes are on the crystal's structure and ground state.", "The gap in r²SCAN is typically 20 to 30% too narrow, by our tests."], "values": {"r²SCAN_gap_without_the_coupling_eV": 3.28, "r²SCAN_gap_with_the_coupling_eV": 3.28, "valence_top_at": "M", "conduction_bottom_at": "Γ", "valence_spin_splitting_meV": 0, "valence_spin_splitting_coefficient_α_eV_Å": 0, "conduction_spin_splitting_meV": 0, "conduction_spin_splitting_coefficient_α_eV_Å": 0}, "measured": ["Measured on CaO (Fm-3m): band gap 6.9 eV (direct, optical).", "Measured on CaO (rocksalt, Fm-3m): band gap 6.9 eV.", "Measured on CaO (Fm-3m): band gap 7.0 eV."], "structure": {"cell": {"a": 2.903}, "sites": [["Ca", "1a", 0, 0, 0], ["O", "1b", 0.5, 0.5, 0.5]], "relaxed_in": "r²SCAN", "starting_structure": "a calculated one from the Materials Cloud three-dimensional crystals database, as copied in the data set Massive Atomic Diversity"}, "ground_state": {"method": "r²SCAN", "program": "dft", "energy_above_hull_meV_per_atom": 477, "magnetic_order": "none"}, "notes_on_the_results": {"notes": ["Without the coupling, neither edge is a threefold level that lies clear of the other bands, so no split-off energy is given.", "The remaining notes are on the crystal's structure and ground state.", "The crystal lies 477 meV per atom above another structure of this formula, a measured one (COD 9006712) in space group Fm-3m."]}, "run_times": {"this_property": ["r²SCAN+SOC single point with band energies (2 atoms, 500 k-points, with a search for the band edges over many further k-points): 5 s on 4 vCPUs (AMD EPYC)."]}}